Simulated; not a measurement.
{"formula": "BiOBr", "space_group": "P4/nmm", "property": "the electronic and static permittivities, Born charges and optical vibrations at Γ", "method": {"name": "a repeat of the dielectric response, starting from the crystal as relaxed in r²SCAN+rVV10", "program": "VASP 6.6.1", "run_in": "r²SCAN+rVV10", "the_first_calculation_was_run_in": "r²SCAN+rVV10", "as_run": ["VASP calculated the response to a field from finite fields, and the vibrations at Γ from displacements in r²SCAN+rVV10, for the crystal as our DFT code relaxed it."], "by_quantity": ["birefringence: r²SCAN+rVV10, of the electrons alone, at long wavelengths; in size", "refractive index: r²SCAN+rVV10, of the electrons alone, at long wavelengths"], "the_first_calculation_in_general": "Perturbation theory gives the electronic permittivity and, except in most magnets, the Born charges. Where it can't take the ground state's functional, another stands in. Harmonic vibrations give the ions' part. Against measurements, r²SCAN's electronic permittivity was typically 5% off (HSE06's 2%), at worst 31% high or 66% low, and the top frequency 3%. Across 120 crystals, r²SCAN's static permittivity was typically 4% off below 20, and 21% above. Our DFT code gives the electrons' response and force constants. A repeat uses VASP. Our own scripts take slopes where runs give only forces or Berry phases, impose symmetry and sum rules, find the modes, and apply Gonze and Lee's formulas.", "caveats": ["VASP's response to a field is on a fixed k-mesh, and unlike our DFT code's has no test of its own error."]}, "notes": ["VASP calculated the response to a field from finite fields, and the vibrations at Γ from displacements in r²SCAN+rVV10, for the crystal as our DFT code relaxed it.", "VASP's response to a field is on a fixed k-mesh, and unlike our DFT code's has no test of its own error. We set its finite fields up to 2.5 times as strong as those from which VASP warns of tunnelling."], "structure": {"origin_choice": 2, "cell": {"a": 3.919, "c": 8.161}, "sites": [["Bi", "2c", 0.25, 0.25, 0.1525], ["O", "2a", 0.75, 0.25, 0], ["Br", "2c", 0.25, 0.25, 0.6576]], "relaxed_in": "r²SCAN+rVV10", "starting_structure": "a measured one from the Crystallography Open Database"}, "values": {"electronic_permittivity": 6.08, "static_permittivity": 42.4, "refractive_index": 2.466, "birefringence": 0.367, "lowest_optical_vibration_at_Γ_in_cm⁻¹": 63, "highest_vibration_at_Γ_without_the_longitudinal_shift_in_cm⁻¹": 474, "highest_vibration_at_Γ_with_the_longitudinal_shift_in_cm⁻¹": 527}, "notes_on_the_results": {"notes": ["Electronic permittivity ε∞, with the ions held: 6.67 in the plane of a and b and 4.91 along c, with a mean of 6.08. Well below the gap and above the vibrations, the mean gives a refractive index of 2.466, and the birefringence is 0.367, with the lower index for a field along c.", "Born charges in e, as means over directions: Bi +4.90 (principal values +3.34, +5.69 and +5.69), O −3.09 (principal values −3.55, −3.55 and −2.18), Br −1.81 (principal values −2.14, −2.14 and −1.15).", "Static permittivity, with the ions free and the cell held: 59.1 in the plane of a and b and 9.02 along c, with a mean of 42.4. Of the 36.3 that the ions add to the mean, 29.5 comes from the vibration at 63 cm⁻¹ (kinetic energy 70% Br and 29% Bi) and 5.37 from that at 275 cm⁻¹ (94% O). The polar vibrations' mean frequency, weighted by what each adds and taken over inverse squares, is 69 cm⁻¹.", "Optical vibrations at Γ, without the longitudinal shift, in cm⁻¹: 63* (×2), 68 (×2), 91 (×2), 105*, 116, 166, 275* (×2), 390, 437 (×2), 474*. Those marked * are infrared-active. The lowest one's kinetic energy is 70% Br and 29% Bi, and the highest one's 95% O. With the field that a long polar wave brings, the highest frequency in any direction is 527 cm⁻¹."]}, "run_times": {"this_calculation": ["VASP, r²SCAN+rVV10 finite-field permittivity and Born charges with their ground state (6 atoms, 108 k-points): 31 min on 16 vCPUs (AMD EPYC).", "VASP, r²SCAN+rVV10 forces in one displaced cell for Γ phonons, 8 runs (6 atoms, 128 k-points): 53 s to 5.0 min each on 16 vCPUs (AMD EPYC), summing to 14 min.", "Together these used 12 vCPU-hours."]}}